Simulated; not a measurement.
{"material": "amorphous Hf₆₂Zr₃₈ oxide", "family": "optical oxide films and glasses", "design": {"base": "Hf", "second": "Zr", "second_percent": 38, "third": null, "third_percent": 0, "fourth": null, "fourth_percent": 0}, "nominal_atomic_percent": {"Hf": 20.67, "O": 66.67, "Zr": 12.67}, "method": "The learned potential PET-MAD-S 1.6 cooled 6 melts of about 102 atoms (starting temperature 4300 to 4500 K) at 95 to 290 K/ps, with its pressure corrected to DFT's, to 45% of their starting temperature, and then to 300 K in a few ps. r²SCAN+rVV10 then relaxed each glass's atoms and volume at 0 K. Springs kept the hot anions from pairing. So fast a quench leaves more disorder than a real glass has, and the composition may really crystallise or unmix. VASP then calculated the cells in r²SCAN+rVV10 at one k-point, without spin. A cell counts as relaxed if no force is over 0.15 eV/Å. A learned potential proposes how the ions follow a strain or a field, and directions in which it slides are pinned. That can leave one cell's modulus a fifth too high. The moduli are Voigt's averages, an upper bound. Neighbours are counted within 1.32 times the cation's usual distance to its three nearest anions, and their means are over the cations. The mean bond length averages each kind of bond's median. The formation energy is from the elements' crystals and molecules, whose runs had their own cutoff and k-meshes, with no correction. The electrons' responses are plain r²SCAN's. The spectrum is of independent electrons on a finer mesh, with the empty bands raised by HSE06's shift. Tauc's line is fitted where α is 30,000 to 200,000 per cm, and no gap is given where it ends well below the cells' lowest transitions. The index is at 633 nm, from ε∞ in a finite field, with that spectrum's dispersion.", "check_against_measurements": {"summary": "Against measurements on dense films and bulk glasses of oxides and oxynitrides, this method's mean error, and its root-mean-square error in a change, were: density 1% low and 5% (45 cases); Young's modulus 18% low and 21% (29 cases); index 1% high and 3% (34 cases); dielectric constant κ 3% low and 37% (76 cases); Tauc gap 13% low and 23% (31 cases, and 1 with no value). Over amorphous materials of all sorts, they were 1% high and 2% for 50 bond lengths, and 1% high and 13% for 53 coordination numbers. No formation energy or thermal conductivity was compared.", "properties": {"density": {"bar": "met", "least_change_taken_as_resolved": "12%"}, "Young's modulus": {"bar": "missed, with an error in a change of 21% (23% among films), against a bar of 11% and 64% for predicting no change", "least_change_taken_as_resolved": "26%"}, "refractive index": {"bar": "missed, with an error in a change of 4.1% among films, against a bar of 3.5% and 19% for predicting no change", "least_change_taken_as_resolved": "7%"}, "dielectric constant κ": {"bar": "missed, with an error in a change of 37% (45% among films), against a bar of 15% and 90% for predicting no change", "least_change_taken_as_resolved": "57%"}, "Tauc gap": {"bar": "missed, with an error in a change of 23%, against a bar of 9% and 39% for predicting no change", "least_change_taken_as_resolved": "26%"}, "mean bond length": {"bar": "missed, with an error in a change of 2.7% among films, against a bar of 2% and 22% for predicting no change", "least_change_taken_as_resolved": "4%"}, "mean coordination number": {"bar": "missed, with an error in a change of 13% (15% among films), against a bar of 10% and 69% for predicting no change", "least_change_taken_as_resolved": "17%"}}}, "known_limit": "In the comparison with measurements, five of nine films with much La or Zr had a calculated κ of 1.6 to 1.8 times the measured one, though two of LaLuO₃ had a third too little. So a rise in κ that comes from adding either may not be real.", "density_g_per_cm3": {"mean": 7.869, "standard_error": 0.078, "cells": 6}, "youngs_modulus_gpa": {"mean": 141.39, "standard_error": 4.223, "cells": 6}, "refractive_index": {"mean": 2.118, "standard_error": 0.01, "cells": 4}, "static_dielectric_constant": {"mean": 19.812, "standard_error": 0.704, "cells": 4}, "tauc_gap_ev": {"mean": 5.202, "standard_error": 0.048, "cells": 4}, "mean_coordination": {"mean": 6.448, "standard_error": 0.048, "cells": 6}, "mean_bond_length_angstrom": {"mean": 2.116, "standard_error": 0.003, "cells": 6}, "formation_energy_ev_per_atom": {"mean": -3.695, "standard_error": 0.006, "cells": 6}, "reuss_lower_bound_on_youngs_modulus_gpa": 124.848, "neighbours": {"Hf": {"O": {"number": 6.452, "median_distance_angstrom": 2.111}}, "O": {"Hf": {"number": 2.002, "median_distance_angstrom": 2.111}, "Zr": {"number": 1.222, "median_distance_angstrom": 2.126}}, "Zr": {"O": {"number": 6.442, "median_distance_angstrom": 2.126}}}, "spectrum": {"note": "Near and below the gap it includes the defect states that so fast a quench leaves.", "photon_energy_ev": [4.2, 4.7, 5.2, 5.7, 6.2, 6.7, 7.2, 7.7, 8.2], "epsilon_2": [0.0, 0.0, 0.026, 0.377, 1.325, 2.753, 4.221, 5.203, 5.657]}, "notes_on_the_results": {"remarks": ["1 of the 6 melts showed Bragg peaks at first, and ended amorphous only when cooled again, faster.", "HSE06's highest filled and lowest empty levels at Γ, which may be a defect's, lie 5.17, 5.03, 5.01, 5.18 eV apart in the cells. It puts the six levels on each side of the gap 1.13 eV further apart, on average, than r²SCAN does.", "Tauc's line is fitted to the cells' mean r²SCAN spectrum of independent electrons, raised by that much, where α is 30,000 to 200,000 cm⁻¹. α first reaches 10,000 cm⁻¹ at 5.40 eV and 100,000 cm⁻¹ at 6.05 eV.", "The cells' own indices are 2.105, 2.149, 2.107, 2.110, and those cells' mean density is 7.807 g/cm³."]}, "run_times": ["melt and quench on the learned potential PET-MAD-S 1.6 (with VASP's single points, to correct its pressure), 5 runs (102 atoms): 7,560 to 8,184 s each on 4 vCPUs (AMD EPYC).", "r²SCAN+rVV10 relaxation in VASP, 6 runs (99 to 102 atoms): 311 to 1,099 s each on 16 vCPUs (AMD EPYC, Intel Xeon).", "r²SCAN response to a field in VASP, 4 runs (102 atoms): 1,179 to 2,175 s each on 16 vCPUs (AMD EPYC, Intel Xeon).", "r²SCAN+rVV10 force constants in VASP, 4 runs (102 atoms): 566 to 886 s each on 16 vCPUs (AMD EPYC).", "r²SCAN+rVV10 elastic constants in VASP, 6 runs (99 to 102 atoms): 871 to 1,364 s each on 16 vCPUs (AMD EPYC, Intel Xeon).", "HSE06 levels in VASP, 4 runs (102 atoms): 227 to 380 s each on 16 vCPUs (AMD EPYC).", "r²SCAN optical spectrum in VASP, 4 runs (102 atoms): 579 to 1,205 s each on 16 vCPUs (AMD EPYC, Intel Xeon).", "melt and quench on the learned potential PET-MAD-S 1.6 (99 atoms): 6,242 s on 4 vCPUs (AMD EPYC)."]}